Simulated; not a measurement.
{"formula": "Ca2RuGa3", "space_group": "P6_3/mmc", "property": "relaxed structure and formation energy", "method": {"name": "r²SCAN", "program": "dft", "known_error": "On alloys and other crystals with few anions or none in our tests, it missed measured formation enthalpies by 0.05 eV per atom and volumes by 1.5% on average. Its competing phases and elements may have used any of our builds. Put on one zero, their energies agreed within 0.13 meV per atom in nine of ten, but about one magnetic run in fifty ended in another state."}, "notes": ["A learned potential took the relaxation's first steps, and DFT finished it. No distortion of lower symmetry was looked for, except any that an order of spins or orbitals brings, so the crystal may be unstable against one.", "The hull is built from a list of measured and predicted phases of these elements, in the same method. Most of those were relaxed by a learned potential and then loosely by DFT, which in a few left the potential's cell as it was.", "In our tests the cohesive energies of 22 transition metals missed by 0.4 eV per atom on average, and a compound carries its elements' errors in proportion.", "The states at the Fermi level are averaged over about 0.1 eV.", "The formation energy is relative to fcc Ca, hcp Ru and α-Ga.", "Our list of phases has no other structure of this formula, so none was compared."], "values": {"formation_energy_eV_per_atom": -0.516, "energy_above_hull_meV_per_atom": 0, "cohesive_energy_eV_per_atom": 3.68, "band_gap_eV": 0.0, "states_at_fermi_level_per_eV_per_atom": 0.54, "unenhanced_sommerfeld_coefficient_mJ_per_K2_per_mol_of_atoms": 1.26, "density_g_per_cm3": 5.64, "volume_Å3_per_atom": 19.16, "magnetic_order": "none", "dimensions_of_bonding": 3, "is_polar": false, "nearest_neighbours_Å": {"Ga–Ga": 2.64, "Ru–Ga": 2.65, "Ca–Ga": 3.09}, "neighbours": {"Ca": "9 Ga (3 at 3.09 and 6 at 3.26 Å), 3 Ru at 3.22 Å and 4 Ca (3 at 3.31 and 1 at 3.46 Å)", "Ru": "6 Ga at 2.65 Å and 6 Ca at 3.22 Å [icosahedron]", "Ga": "4 Ga (2 at 2.64 and 2 at 2.89 Å), 2 Ru at 2.65 Å and 6 Ca (2 at 3.09 and 4 at 3.26 Å) [icosahedron]"}, "lowest_mixture_of_other_formulas": [{"formula": "Ca3Ga5", "space_group": "Cmcm", "share_of_atoms": 0.333, "formation_energy_eV_per_atom": -0.588, "structure_is_from": "the Materials Project"}, {"formula": "Ca3Ru2Ga3", "space_group": "Pnma", "share_of_atoms": 0.333, "formation_energy_eV_per_atom": -0.438, "structure_is_from": "Alexandria"}, {"formula": "CaRuGa2", "space_group": "Pnma", "share_of_atoms": 0.333, "formation_energy_eV_per_atom": -0.491, "structure_is_by_analogy": true}], "energy_above_that_mixture_meV_per_atom": -11}, "structure": {"cell": {"a": 5.535, "c": 8.666}, "sites": [["Ca", "4f", "1/3", "2/3", 0.0502], ["Ru", "2a", 0, 0, 0], ["Ga", "6h", 0.8407, 0.6814, 0.25]], "relaxed_in": "r²SCAN", "before_relaxation": {"source": "a calculated one from the Open Quantum Materials Database", "space_group": "P6_3/mmc", "cell": {"a": 5.572, "c": 8.711}, "sites": [["Ca", "4f", "1/3", "2/3", 0.0509], ["Ru", "2a", 0, 0, 0], ["Ga", "6h", 0.8394, 0.6788, 0.25]]}}, "notes_on_the_results": {"notes": ["The relaxed crystal is itself among the listed phases, one from OQMD.", "No lower state came from starting with parallel or opposed spins."]}, "run_times": {"relaxation_and_ground_state": ["The learned potential PET-MAD, first guess at the structure, which DFT may not use (12 atoms): 13 s on 4 vCPUs (AMD EPYC).", "r²SCAN single point, 7 runs (12 atoms): from 10 s (192 k-points, light settings) to 21 s (196 k-points, spin-polarised, light settings) on 4 vCPUs (AMD EPYC), summing to 1.9 min.", "r²SCAN single point, 3 runs (24 atoms, spin-polarised, light settings): from 16 s (98 k-points) to 22 s (96 k-points) on 16 vCPUs (AMD EPYC), summing to 59 s.", "r²SCAN relaxation (12 atoms, 245 k-points, 4 steps): 8 s on 16 vCPUs (AMD EPYC).", "r²SCAN single point with band energies (12 atoms, 245 k-points, bands at 95 k-points): 9 s on 16 vCPUs (AMD EPYC).", "Together these used 29 vCPU-minutes."]}}